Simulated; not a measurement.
{"formula": "LiTaO3", "space_group": "R3c", "property": "sound speeds, the Debye temperature, and rough estimates of the thermal conductivity", "method": {"name": "Christoffel's equation for sound, starting from the crystal as relaxed in LDA", "program": "dft", "run_in": "LDA", "by_quantity": ["Debye temperature, longitudinal speed of sound, transverse speed of sound: LDA, from the elastic constants"], "in_general": "The elastic constants, from strained cells in the ground state's own method, give the speeds and the Debye temperature. Cahill's model gives the conductivity of a glass, and Slack's formula a rough one for the crystal, with no scattering calculated and the anharmonicity guessed from Poisson's ratio. In our test on 51 measured crystals, with r²SCAN's elastic constants, Slack's was typically off by a factor of 2.6, either way. The ground state's own program gives the stresses. Our own scripts fit the elastic constants to them, and apply the published formulas."}, "structure": {"cell": {"a": 5.073, "c": 13.66}, "sites": [["Li", "6a", 0, 0, 0], ["Ta", "6a", 0, 0, 0.2157], ["O", "18b", 0.0437, 0.3451, 0.2856]], "relaxed_in": "LDA", "starting_structure": "a measured one from the Crystallography Open Database"}, "values": {"longitudinal_sound_speed_of_a_polycrystal_in_km/s": 5.88, "shear_sound_speed_of_a_polycrystal_in_km/s": 3.51, "Debye_mean_of_the_sound_speeds_in_km/s": 3.88, "highest_sound_speed_in_any_direction_in_km/s": 6.19, "lowest_sound_speed_in_any_direction_in_km/s": 3.32, "acoustic_impedance_of_a_polycrystal_in_MRayl": 45.4, "Debye_temperature_from_the_elastic_constants_in_K": 533, "least_lattice_thermal_conductivity_at_300_K_by_Cahill's_model_in_W/(m_K)": 1.28, "lattice_thermal_conductivity_at_300_K_by_Slack's_formula_in_W/(m_K)": 19.2}, "notes_on_the_results": {"notes": ["Sound, from the elastic constants by the DFT code's LDA: in a polycrystal 5.88 km/s lengthwise and 3.51 in shear, from a bulk modulus of 140 GPa, a shear modulus of 95.2 GPa and a density of 7.72 g/cm³. Its acoustic impedance is 45.4 MRayl.", "The three waves' speeds in km/s are 5.67, 3.81 and 3.33 along a; 6.12, 3.64 and 3.64 along c. Over all directions they range from 3.32 to 6.19.", "Debye temperature: 533 K, from a mean speed of 3.88 km/s, which is over the single crystal's directions and weights the slowest waves most.", "Cahill's model gives 1.28 W/(m K) at 300 K for the conductivity that its lattice would have as a glass, which is roughly the least that it could have.", "Slack's formula gives 19 W/(m K) at 300 K, for 10 atoms in the primitive cell and a Grüneisen parameter of 1.37, which is only guessed from Poisson's ratio, 0.22. No scattering of phonons was calculated."]}, "run_times": {"this_calculation": ["LDA relaxation in a fixed cell for the elastic constants, 5 runs (10 atoms, 6×6×6 k-mesh): from 7 s (3 steps) to 18 s (6 steps) on 4 vCPUs (AMD EPYC), summing to 72 s."]}}